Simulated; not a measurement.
{"formula": "Nb2Se2S", "space_group": "P2_1/m", "property": "Bader charges", "method": {"name": "r²SCAN, with Bader's analysis of the density", "program": "our DFT code", "known_error": "In our tests on over 100 crystals, our DFT code's and VASP's mean charges of an element differed by 0.01 e in the median, and by about 0.3 e at most, in perchlorates, where our DFT code's match a calculation with all the electrons."}, "notes": ["Sites are numbered by element in the order of the structure's list, and are given only where an element's atoms differ by 0.05 e or more.", "A Bader charge is not an oxidation state: in a salt it's usually smaller, and in an alloy it also counts how the atoms share the space.", "Our own script averages the atoms' charges, and gives any maximum of the density on a bond between two like atoms of a non-metal or metalloid to those atoms.", "Electrons between the atoms, as in an electride, count as an atom's unless the density has a maximum there."], "structure": {"cell": {"a": 6.5, "b": 3.446, "c": 9.177, "beta": 104.91}, "sites": [["Nb", "2e", 0.1197, 0.25, 0.1367], ["Nb", "2e", 0.3251, 0.25, 0.5085], ["Se", "2e", 0.7263, 0.25, 0.0131], ["Se", "2e", 0.9706, 0.25, 0.6572], ["S", "2e", 0.5113, 0.25, 0.3082]], "relaxed_in": "r²SCAN", "starting_structure": "a calculated one, made by putting other elements into a structure from the Materials Project or the Crystallography Open Database and relaxing it with the learned potential PET-OMat"}, "values": {"mean_charges_e": {"Nb": 1.41, "Se": -0.89, "S": -1.05}, "charges_of_unlike_sites_e": {"Se1": -0.78, "Se2": -1.0}, "mean_basin_volumes_Å3": {"Nb": 14.0, "Se": 24.9, "S": 21.7}}, "ground_state": {"method": "r²SCAN", "program": "our DFT code", "energy_above_hull_meV_per_atom": 38, "magnetic_order": "none"}, "run_times": {"this_property": ["Our DFT code, r²SCAN single point with Bader charges (10 atoms, 432 k-points): 16 s on 16 vCPUs (AMD EPYC)."]}}